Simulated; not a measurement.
{"material": "amorphous Ta₀.₇Ca₀.₃O₂.₀₅ on monolayer WS₂", "family": "amorphous insulators on monolayer channels", "design": {"channel": "WS2", "host": "Ta", "guest": "Ca", "share": 0.3, "nitrogen": 0}, "what": "one periodic stack of amorphous Ta₀.₇Ca₀.₃O₂.₀₅ and monolayer WS₂, with two interfaces", "formula": "Ca11Ta26W12H8O80S24", "method": "A stack is periodic, with one perfect trigonal prismatic sheet of 12 formula units between the two faces of a film of the insulator. The film was melted and quenched alone by the learned potential PET-MAD, with every mass set to 25 u, and four hydrogens on each face, which extra anions balance (two H₂O in an oxide). Restraints kept it within 21 Å, the anions apart, and each hydrogen on an anion near its face. That potential, with D3's dispersion, laid the sheet on the film and set the stack's height. Then r²SCAN+rVV10 relaxed its atoms for up to about eight steps at Γ, and r²SCAN at one other k-point lined up the sheet and the film's middle by the potentials at their atoms. The insulator's edges are medians over 6 cells of the glass alone, which PET-MAD quenched and r²SCAN relaxed. They are from PBE0 with 1/ε∞ of exact exchange, in one snapshot of PET-MAD's zero-point and 300 K vibrations. The sheet is cut from the 2H crystal, as r²SCAN+rVV10 relaxes that. Its edges are the free sheet's in HSE06, each moved as spin–orbit coupling moves r²SCAN's. The code is our DFT code, but for the crystal, the spin–orbit shifts and the glass's ε∞, which are VASP's.", "check_against_measurements": {"summary": "This method failed its check, against 20 barriers for holes by photoemission on MoS₂ and WS₂ of one or more layers. A change of insulator was 1.31 eV off (root mean square), where 0.5 was allowed and predicting no change gives 1.28. The values were 1.0 eV off, and the worst, one each of TiO₂ and ZnO, 2.5 eV. Three changes of channel on silica were 0.95 eV off, against 0.57. Six conduction edges by internal photoemission were from 0.4 eV too low to 1.4 eV too high. These figures are from before hydrogen was tethered to the anions in the melt. The channel's gap, which the barrier for electrons subtracts, is unchecked, as are the density, the permittivity and the bonds.", "properties": {}}, "caveats": ["The barriers rest on the dipoles of the film's faces, which the potential and the assumed amount of hydrogen set, and the standard errors leave that out. The potential feels no long-range field, and nothing keeps a film unpolarised. So a stack's barriers are for the film's middle, between faces whose own can differ by 2 eV. An insulator that is grown on a sheet may meet it quite differently, and its screening of the sheet's gap isn't included.", "A stack has a gap if r²SCAN gives it over 0.3 eV at its one k-point. The others are averaged in, and the mean is unsound if they are the majority.", "By our own rule, a cell is partly crystallised if its cations' strongest Bragg peak is over half a perfect crystal's. Glassy ones have 0.15 to 0.4 of it, and some lie between.", "The hybrid's gaps of these glasses can miss those of real films by about 2 eV either way. Silica's is 9.9 eV against a measured 8.9 (Afanas'ev and Stesmans, 2000).", "The quick quench leaves defects in some films, such as molecules of water, or silicon with under four anions."], "this_stack": {"electron_barrier_ev": 1.086, "hole_barrier_ev": 2.848, "r2scan_gap_at_one_k_point_ev": 2.458}, "mean_of_all_stacks": {"electron_barrier_ev": 1.362, "hole_barrier_ev": 2.572, "percent_with_a_gap": 100.0}, "partly_crystallised": false, "strongest_bragg_peak_of_the_cations": 0.27, "closest_pair_across_without_hydrogen": {"atoms": "S–O", "angstrom": 3.02}, "hydrogens_on_no_anion": 0, "quench_ps": 14.7, "structure_from_learned_potential": {"lattice_angstrom": [[10.97, 0.0, 0.0], [-5.485, 9.5, 0.0], [0.0, 0.0, 25.151]], "sites_fractional": [["W", 0.1811, 0.6808, 0.0632], ["S", 0.8471, 0.3487, 0.0013], ["S", 0.8481, 0.3474, 0.1259], ["W", 0.3493, 0.0146, 0.0629], ["S", 0.014, 0.6815, 0.0016], ["S", 0.0165, 0.6818, 0.126], ["W", 0.1813, 0.1809, 0.0637], ["S", 0.8484, 0.8472, 0.0028], ["S", 0.8499, 0.8502, 0.1263], ["W", 0.3467, 0.5138, 0.0639], ["S", 0.0145, 0.18, 0.0011], ["S", 0.0147, 0.1827, 0.125], ["W", 0.5146, 0.8477, 0.064], ["S", 0.1818, 0.5145, 0.001], ["S", 0.18, 0.514, 0.1256], ["W", 0.5146, 0.3479, 0.0641], ["S", 0.1813, 0.0144, 0.0013], ["S", 0.1844, 0.015, 0.1249], ["W", 0.6815, 0.6812, 0.0649], ["S", 0.3476, 0.3473, 0.0021], ["S", 0.3467, 0.3481, 0.1254], ["W", 0.8479, 0.015, 0.0639], ["S", 0.5143, 0.6799, 0.0031], ["S", 0.5135, 0.6809, 0.1265], ["W", 0.6813, 0.1814, 0.0635], ["S", 0.3491, 0.8473, 0.001], ["S", 0.3476, 0.8482, 0.1255], ["W", 0.8489, 0.5149, 0.0644], ["S", 0.5153, 0.1829, 0.0012], ["S", 0.5141, 0.1808, 0.1255], ["W", 0.016, 0.8478, 0.0642], ["S", 0.6826, 0.5157, 0.003], ["S", 0.6811, 0.5145, 0.1268], ["W", 0.0139, 0.3482, 0.0629], ["S", 0.681, 0.0134, 0.0016], ["S", 0.6812, 0.0151, 0.1259], ["Ta", 0.5954, 0.1913, 0.4062], ["Ta", 0.3671, 0.5274, 0.3232], ["O", 0.3678, 0.3263, 0.7685], ["O", 0.3646, 0.0133, 0.5214], ["O", 0.4834, 0.547, 0.6882], ["Ca", 0.7507, 0.7292, 0.682], ["O", 0.0094, 0.4817, 0.3106], ["O", 0.7678, 0.9153, 0.2606], ["Ta", 0.4943, 0.453, 0.449], ["Ta", 0.7973, 0.1599, 0.487], ["Ta", 0.9221, 0.3351, 0.3576], ["O", 0.1771, 0.7517, 0.2647], ["Ta", 0.0681, 0.3931, 0.563], ["Ta", 0.7919, 0.6274, 0.5132], ["O", 0.8202, 0.5018, 0.2599], ["O", 0.6099, 0.4578, 0.5114], ["O", 0.3322, 0.4285, 0.4046], ["O", 0.3872, 0.2694, 0.231], ["O", 0.6416, 0.2103, 0.4811], ["Ta", 0.0158, 0.4203, 0.77], ["O", 0.891, 0.7112, 0.3364], ["O", 0.9851, 0.0475, 0.7623], ["Ta", 0.3085, 0.6359, 0.508], ["Ta", 0.928, 0.5634, 0.6463], ["O", 0.0348, 0.0468, 0.881], ["O", 0.0816, 0.5954, 0.82], ["O", 0.4881, 0.7694, 0.6383], ["O", 0.3207, 0.075, 0.3125], ["O", 0.8318, 0.4015, 0.7962], ["O", 0.1583, 0.0647, 0.5441], ["Ca", 0.3376, 0.8789, 0.3294], ["O", 0.4314, 0.6959, 0.3593], ["O", 0.4571, 0.5989, 0.4907], ["O", 0.2118, 0.4765, 0.749], ["Ca", 0.6494, 0.3035, 0.5698], ["O", 0.4221, 0.154, 0.6043], ["O", 0.8706, 0.5852, 0.5707], ["O", 0.295, 0.5718, 0.2626], ["O", 0.1958, 0.9114, 0.877], ["O", 0.055, 0.2777, 0.3842], ["O", 0.3681, 0.7913, 0.8577], ["O", 0.1132, 0.7143, 0.3676], ["Ta", 0.6369, 0.9395, 0.6691], ["O", 0.6409, 0.6525, 0.5932], ["O", 0.9885, 0.5592, 0.7211], ["O", 0.1825, 0.4095, 0.497], ["O", 0.8344, 0.8099, 0.5021], ["Ta", 0.2059, 0.7962, 0.8236], ["O", 0.2714, 0.8675, 0.6335], ["Ca", 0.5782, 0.79, 0.4308], ["O", 0.0882, 0.0706, 0.2231], ["O", 0.7958, 0.6205, 0.8534], ["O", 0.8146, 0.9784, 0.6415], ["Ca", 0.9163, 0.9957, 0.5546], ["O", 0.039, 0.7908, 0.7851], ["Ta", 1.0, 0.6554, 0.2928], ["O", 0.5235, 0.9067, 0.2727], ["O", 0.8377, 0.1739, 0.3076], ["O", 0.282, 0.547, 0.5818], ["O", 0.8668, 0.2947, 0.5478], ["Ta", 0.8826, 0.6002, 0.7898], ["Ca", 0.6953, 0.2778, 0.7243], ["O", 0.5433, 0.3402, 0.4047], ["O", 0.2917, 0.7163, 0.4434], ["O", 0.9169, 0.2825, 0.7206], ["O", 0.2461, 0.314, 0.313], ["O", 0.7005, 0.9772, 0.504], ["O", 0.5974, 0.0522, 0.6107], ["Ta", 0.3905, 0.4917, 0.7544], ["O", 0.644, 0.8311, 0.7256], ["O", 0.6417, 0.615, 0.4187], ["O", 0.3915, 0.0717, 0.4198], ["Ca", 0.929, 0.864, 0.4012], ["O", 0.123, 0.8517, 0.459], ["O", 0.7406, 0.3333, 0.3595], ["O", 0.0845, 0.2494, 0.5964], ["O", 0.1172, 0.0803, 0.4298], ["O", 0.7462, 0.4124, 0.6519], ["O", 0.7589, 0.008, 0.8359], ["O", 0.1767, 0.1017, 0.6624], ["O", 0.318, 0.8826, 0.7666], ["O", 0.5672, 0.0339, 0.3608], ["O", 0.3829, 0.3829, 0.6023], ["O", 0.7855, 0.1745, 0.4133], ["Ta", 0.4602, 0.5841, 0.615], ["O", 0.5238, 0.535, 0.2979], ["Ta", 0.4098, 0.9529, 0.5852], ["Ta", 0.9491, 0.0994, 0.8255], ["O", 0.9954, 0.4631, 0.4189], ["O", 0.5173, 0.4863, 0.9053], ["Ta", 0.1576, 0.2693, 0.4414], ["O", 0.5075, 0.6212, 0.8078], ["O", 0.6103, 0.0504, 0.7202], ["O", 0.9506, 0.7652, 0.2363], ["O", 0.3304, 0.2635, 0.4776], ["O", 0.109, 0.5824, 0.5169], ["O", 0.0191, 0.2952, 0.8244], ["O", 0.0411, 0.489, 0.6208], ["O", 0.9779, 0.171, 0.4873], ["Ta", 0.2693, 0.1844, 0.6003], ["Ca", 0.5482, 0.8961, 0.791], ["Ca", 0.1631, 0.9018, 0.7026], ["O", 0.9567, 0.7436, 0.6604], ["O", 0.6638, 0.7922, 0.9005], ["Ta", 0.2541, 0.0433, 0.4712], ["Ta", 0.6269, 0.6268, 0.8651], ["O", 0.7487, 0.9106, 0.3714], ["O", 0.0423, 0.0005, 0.3206], ["Ca", 0.0068, 0.1561, 0.6829], ["Ta", 0.2375, 0.1604, 0.28], ["Ta", 0.088, 0.6559, 0.4381], ["O", 0.7453, 0.581, 0.7454], ["Ta", 0.6968, 0.9884, 0.3173], ["O", 0.8908, 0.612, 0.4572], ["O", 0.4135, 0.8091, 0.542], ["Ca", 0.6862, 0.5075, 0.3386], ["Ta", 0.9424, 0.9193, 0.2596], ["H", 0.791, 0.5366, 0.2302], ["H", 0.246, 0.6256, 0.2594], ["H", 0.5107, 0.8386, 0.2459], ["H", 0.4465, 0.3695, 0.2362], ["H", 0.0356, 0.0743, 0.9177], ["H", 0.1397, 0.9576, 0.8791], ["H", 0.3742, 0.7763, 0.8953], ["H", 0.7094, 0.885, 0.8822]]}, "structure_after_r2scan": {"lattice_angstrom": [[10.97, 0.0, 0.0], [-5.485, 9.5, 0.0], [0.0, 0.0, 25.151]], "sites_fractional": [["W", 0.1817, 0.6672, 0.0669], ["S", 0.8482, 0.334, 0.0045], ["S", 0.8484, 0.3341, 0.1296], ["W", 0.3487, 0.001, 0.0671], ["S", 0.015, 0.6676, 0.0045], ["S", 0.0154, 0.6666, 0.1292], ["W", 0.1813, 0.1667, 0.0678], ["S", 0.8485, 0.8341, 0.005], ["S", 0.8487, 0.8342, 0.13], ["W", 0.3477, 0.5005, 0.0674], ["S", 0.0149, 0.1665, 0.0051], ["S", 0.0146, 0.1679, 0.1299], ["W", 0.5151, 0.834, 0.0673], ["S", 0.1819, 0.5007, 0.0045], ["S", 0.1809, 0.5008, 0.1296], ["W", 0.5144, 0.3337, 0.0672], ["S", 0.1815, 0.0009, 0.005], ["S", 0.1825, 0.0001, 0.1299], ["W", 0.6814, 0.6677, 0.0673], ["S", 0.347, 0.333, 0.0052], ["S", 0.3477, 0.3341, 0.1296], ["W", 0.8481, 0.0006, 0.0676], ["S", 0.514, 0.6667, 0.0053], ["S", 0.5146, 0.6674, 0.13], ["W", 0.6817, 0.1675, 0.0671], ["S", 0.3489, 0.8341, 0.0046], ["S", 0.3479, 0.8339, 0.1296], ["W", 0.8485, 0.5006, 0.067], ["S", 0.5151, 0.1678, 0.0047], ["S", 0.5151, 0.1674, 0.1297], ["W", 0.0154, 0.834, 0.0675], ["S", 0.6815, 0.5009, 0.005], ["S", 0.6814, 0.5008, 0.1294], ["W", 0.0149, 0.3342, 0.067], ["S", 0.6818, 0.0005, 0.0048], ["S", 0.6815, 0.001, 0.1299], ["Ta", 0.5939, 0.1741, 0.4015], ["Ta", 0.3707, 0.5133, 0.3368], ["O", 0.4057, 0.3289, 0.7408], ["O", 0.384, 0.0621, 0.5209], ["O", 0.4763, 0.5689, 0.6737], ["Ca", 0.7321, 0.7294, 0.6772], ["O", 0.9898, 0.4675, 0.3084], ["O", 0.7897, 0.9023, 0.2674], ["Ta", 0.5154, 0.4412, 0.4486], ["Ta", 0.799, 0.167, 0.4869], ["Ta", 0.9196, 0.3231, 0.356], ["O", 0.1969, 0.7122, 0.2688], ["Ta", 0.0645, 0.399, 0.5604], ["Ta", 0.7748, 0.6471, 0.5174], ["O", 0.8451, 0.5172, 0.2469], ["O", 0.6077, 0.4398, 0.5123], ["O", 0.3643, 0.4732, 0.4188], ["O", 0.4109, 0.2836, 0.2492], ["O", 0.643, 0.2074, 0.4754], ["Ta", 0.0063, 0.4224, 0.7627], ["O", 0.8855, 0.725, 0.3216], ["O", 0.9873, 0.0566, 0.7588], ["Ta", 0.2924, 0.6599, 0.5111], ["Ta", 0.9185, 0.5714, 0.6424], ["O", 0.027, 0.0533, 0.8768], ["O", 0.0767, 0.5983, 0.8137], ["O", 0.5181, 0.7952, 0.6223], ["O", 0.3519, 0.0572, 0.3113], ["O", 0.8219, 0.4063, 0.791], ["O", 0.1656, 0.0816, 0.5442], ["Ca", 0.3448, 0.8495, 0.3342], ["O", 0.4212, 0.6935, 0.3589], ["O", 0.4669, 0.6588, 0.5164], ["O", 0.1899, 0.4342, 0.7367], ["Ca", 0.6565, 0.3142, 0.5701], ["O", 0.4234, 0.182, 0.6082], ["O", 0.8617, 0.584, 0.5676], ["O", 0.2643, 0.4965, 0.2749], ["O", 0.1848, 0.9108, 0.8756], ["O", 0.0862, 0.3203, 0.3837], ["O", 0.3623, 0.7919, 0.8495], ["O", 0.0887, 0.7085, 0.3661], ["Ta", 0.6416, 0.9617, 0.6634], ["O", 0.66, 0.6598, 0.5817], ["O", 0.987, 0.5678, 0.7172], ["O", 0.1994, 0.4338, 0.4981], ["O", 0.8741, 0.8378, 0.508], ["Ta", 0.197, 0.8003, 0.8207], ["O", 0.276, 0.9009, 0.6412], ["Ca", 0.567, 0.793, 0.4335], ["O", 0.1101, 0.0739, 0.2429], ["O", 0.7793, 0.6196, 0.848], ["O", 0.8235, 0.0088, 0.6408], ["Ca", 0.9272, 0.0185, 0.557], ["O", 0.0292, 0.7948, 0.7839], ["Ta", 0.0184, 0.6561, 0.2895], ["O", 0.5402, 0.9056, 0.2753], ["O", 0.8522, 0.155, 0.3113], ["O", 0.2646, 0.5616, 0.5844], ["O", 0.8585, 0.2955, 0.5484], ["Ta", 0.8738, 0.6028, 0.7865], ["Ca", 0.6581, 0.2895, 0.7237], ["O", 0.5737, 0.3596, 0.3987], ["O", 0.2737, 0.7091, 0.4412], ["O", 0.8953, 0.2867, 0.7155], ["O", 0.2889, 0.2935, 0.3451], ["O", 0.7145, 0.9848, 0.5052], ["O", 0.5937, 0.0695, 0.6058], ["Ta", 0.3854, 0.4785, 0.7366], ["O", 0.6316, 0.8433, 0.719], ["O", 0.6498, 0.6392, 0.4504], ["O", 0.3941, 0.0893, 0.417], ["Ca", 0.9328, 0.8557, 0.408], ["O", 0.137, 0.8608, 0.458], ["O", 0.7225, 0.2953, 0.3473], ["O", 0.092, 0.2626, 0.5956], ["O", 0.1125, 0.0949, 0.4371], ["O", 0.7374, 0.4241, 0.6516], ["O", 0.749, 0.0059, 0.8287], ["O", 0.1775, 0.1269, 0.6613], ["O", 0.307, 0.8984, 0.765], ["O", 0.568, 0.0018, 0.3716], ["O", 0.3848, 0.4066, 0.5893], ["O", 0.7978, 0.1731, 0.4121], ["Ta", 0.4673, 0.6105, 0.594], ["O", 0.5415, 0.5532, 0.3149], ["Ta", 0.4018, 0.9896, 0.589], ["Ta", 0.9396, 0.103, 0.8212], ["O", 0.963, 0.4553, 0.4165], ["O", 0.5007, 0.4802, 0.8999], ["Ta", 0.1734, 0.2929, 0.4433], ["O", 0.4879, 0.5927, 0.7952], ["O", 0.6006, 0.0656, 0.7138], ["O", 0.0204, 0.7934, 0.2362], ["O", 0.3389, 0.2777, 0.4748], ["O", 0.0846, 0.5764, 0.5139], ["O", 0.0009, 0.297, 0.8195], ["O", 0.024, 0.486, 0.618], ["O", 0.9941, 0.2092, 0.4899], ["Ta", 0.2679, 0.21, 0.5988], ["Ca", 0.5383, 0.913, 0.7839], ["Ca", 0.1448, 0.9216, 0.7046], ["O", 0.9467, 0.7521, 0.6575], ["O", 0.6281, 0.7803, 0.8901], ["Ta", 0.2544, 0.0519, 0.4702], ["Ta", 0.6036, 0.6154, 0.8568], ["O", 0.7499, 0.8918, 0.3771], ["O", 0.0746, 0.9923, 0.3362], ["Ca", 0.0163, 0.1867, 0.684], ["Ta", 0.2598, 0.1498, 0.2966], ["Ta", 0.0606, 0.6442, 0.4384], ["O", 0.7403, 0.5873, 0.7404], ["Ta", 0.7094, 0.9687, 0.3194], ["O", 0.8877, 0.6326, 0.4584], ["O", 0.358, 0.8298, 0.5444], ["Ca", 0.6734, 0.4618, 0.3111], ["Ta", 0.9643, 0.902, 0.2755], ["H", 0.8324, 0.5593, 0.2152], ["H", 0.2286, 0.5603, 0.2667], ["H", 0.529, 0.8591, 0.2416], ["H", 0.392, 0.3486, 0.2296], ["H", 0.0289, 0.079, 0.9139], ["H", 0.1296, 0.9582, 0.8776], ["H", 0.3764, 0.7584, 0.8829], ["H", 0.6861, 0.8733, 0.8729]]}, "definitions": "The barrier for holes is the channel's valence edge less the insulator's, and that for electrons is the insulator's conduction edge less the channel's. By our own rule, the glass's valence edge passes over one filled level for every 20 anions, which in oxides usually puts it 0.2 to 0.7 eV under the highest, and with nitrogen can put it further. Its conduction edge passes over up to as many empty levels that are spread over fewer than ten atoms.", "run_times": ["r²SCAN and HSE06 on the channel in our DFT code, 2 runs (3 to 12 atoms): 22 to 28 s each on 16 vCPUs (AMD EPYC, Intel Xeon).", "melt, quench and vibrations of the glass with PET-MAD, 6 runs (104 atoms): 1,608 to 1,800 s each on 4 vCPUs (AMD EPYC).", "r²SCAN relaxation of the glass in our DFT code, 6 runs (104 atoms): 127 to 1,175 s each on 16 vCPUs (AMD EPYC, Intel Xeon).", "levels of the glass in our DFT code, once with HSE06 and twice with dielectric-dependent PBE0, 6 runs (104 atoms): 307 to 960 s each on 16 vCPUs (AMD EPYC, Intel Xeon).", "melt and quench of the film with PET-MAD, 16 runs (125 atoms): 1,939 to 2,838 s each on 4 vCPUs (AMD EPYC).", "relaxation of the sheet on the film with PET-MAD and D3, 16 runs (161 atoms): 454 to 661 s each on 4 vCPUs (AMD EPYC).", "r²SCAN+rVV10 relaxation of the stack in our DFT code, 16 runs (161 atoms): 71 to 257 s each on 16 vCPUs (AMD EPYC, Intel Xeon)."]}